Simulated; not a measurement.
{"formula": "Sr3Zn3Si", "space_group": "C2/m", "property": "relaxed structure and formation energy", "method": {"name": "r²SCAN", "program": "dft", "known_error": "On alloys and other crystals with few anions or none in our tests, it missed measured formation enthalpies by 0.05 eV per atom and volumes by 1.5% on average. Its competing phases and elements may have used any of our builds. Put on one zero, their energies agreed within 0.13 meV per atom in nine of ten, but about one magnetic run in fifty ended in another state."}, "notes": ["A learned potential took the relaxation's first steps, and DFT finished it. No distortion of lower symmetry was looked for, except any that an order of spins or orbitals brings, so the crystal may be unstable against one.", "The hull is built from a list of measured and predicted phases of these elements, in the same method. Most of those were relaxed by a learned potential and then loosely by DFT, which in a few left the potential's cell as it was.", "The states at the Fermi level are averaged over about 0.1 eV.", "A label such as Sr1 counts that element's sites, in the structure's order.", "The formation energy is relative to fcc Sr (ferromagnetic in r²SCAN, unlike the real metal; the moments lower that metal by about 8 meV per Sr atom), hcp Zn and diamond Si.", "Our list of phases has no other structure of this formula, so none was compared."], "values": {"formation_energy_eV_per_atom": -0.289, "energy_above_hull_meV_per_atom": 58, "cohesive_energy_eV_per_atom": 2.36, "band_gap_eV": 0.0, "states_at_fermi_level_per_eV_per_atom": 0.63, "unenhanced_sommerfeld_coefficient_mJ_per_K2_per_mol_of_atoms": 1.48, "density_g_per_cm3": 4.26, "volume_Å3_per_atom": 27.12, "magnetic_order": "none", "dimensions_of_bonding": 3, "is_polar": false, "nearest_neighbours_Å": {"Zn–Si": 2.57, "Zn–Zn": 2.67, "Sr–Zn": 3.18}, "neighbours": {"Sr1": "7 Zn at 3.18 to 3.61 Å, 4 Si (2 at 3.26, 1 at 3.37 and 1 at 3.57 Å) and 4 Sr (1 at 3.65, 2 at 3.98 and 1 at 4.07 Å)", "Sr2": "7 Zn at 3.19 to 3.46 Å and 6 Sr at 4.01 to 4.15 Å", "Sr3": "6 Zn at 3.18 to 3.48 Å, 2 Si at 3.29 Å and 6 Sr at 3.98 to 4.11 Å", "Zn1": "3 Si (2 at 2.57 and 1 at 2.69 Å), 6 Sr at 3.18 to 3.61 Å and 2 Zn at 3.37 Å", "Zn2": "2 Zn at 2.67 and 2.72 Å (122° apart) and 7 Sr at 3.19 to 3.46 Å", "Zn3": "1 Si at 2.60 Å, 1 Zn at 2.67 Å (Si–Zn–Zn 123°) and 7 Sr (2 at 3.18, 4 at 3.39 and 1 at 3.48 Å)", "Si": "4 Zn (2 at 2.57, 1 at 2.60 and 1 at 2.69 Å) and 6 Sr at 3.26 to 3.57 Å"}, "lowest_mixture_of_other_formulas": [{"formula": "SrZn2", "space_group": "Imma", "share_of_atoms": 0.571, "formation_energy_eV_per_atom": -0.246, "structure_is_from": "the Materials Project"}, {"formula": "Sr2Si", "space_group": "Pnma", "share_of_atoms": 0.286, "formation_energy_eV_per_atom": -0.463, "structure_is_from": "the Materials Project"}, {"formula": "SrZnSi", "space_group": "P6_3/mmc", "share_of_atoms": 0.143, "formation_energy_eV_per_atom": -0.519, "structure_is_from": "the Materials Project"}], "energy_above_that_mixture_meV_per_atom": 58}, "structure": {"cell": {"a": 11.523, "b": 4.434, "c": 15.709, "beta": 108.88}, "sites": [["Sr", "4i", 0.0328, 0, 0.3939], ["Sr", "4i", 0.1035, 0, 0.919], ["Sr", "4i", 0.2578, 0, 0.2405], ["Zn", "4i", 0.3326, 0, 0.4628], ["Zn", "4i", 0.4051, 0, 0.9213], ["Zn", "4i", 0.4413, 0, 0.7619], ["Si", "4i", 0.2618, 0, 0.6103]], "relaxed_in": "r²SCAN", "before_relaxation": {"source": "a calculated one from the Alexandria database", "space_group": "C2/m", "cell": {"a": 11.666, "b": 4.429, "c": 15.853, "beta": 109.19}, "sites": [["Sr", "4i", 0.0308, 0, 0.3933], ["Sr", "4i", 0.1051, 0, 0.9185], ["Sr", "4i", 0.2547, 0, 0.2407], ["Zn", "4i", 0.3321, 0, 0.462], ["Zn", "4i", 0.4029, 0, 0.9213], ["Zn", "4i", 0.4477, 0, 0.7607], ["Si", "4i", 0.2627, 0, 0.6106]]}}, "notes_on_the_results": {"notes": ["No lower state came from starting with parallel spins. The first, coarse run had moments, which died in the relaxation."]}, "run_times": {"relaxation_and_ground_state": ["The learned potential PET-MAD, first guess at the structure, which DFT may not use (14 atoms): 15 s on 4 vCPUs (AMD EPYC).", "r²SCAN single point (14 atoms, 25 k-points, spin-polarised): 29 s on 4 vCPUs (AMD EPYC).", "r²SCAN single point, 4 runs (14 atoms): from 8 s (108 k-points, light settings) to 18 s (108 k-points, spin-polarised, light settings) on 16 vCPUs (AMD EPYC), summing to 54 s.", "r²SCAN relaxation (14 atoms, 120 k-points, spin-polarised, 5 steps): 57 s on 16 vCPUs (AMD EPYC).", "r²SCAN single point with band energies (14 atoms, 120 k-points, bands at 215 k-points): 27 s on 16 vCPUs (AMD EPYC).", "Together these used 40 vCPU-minutes."]}}